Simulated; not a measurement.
{"material": "Nb₅Si₃ on In₂AsP(001)", "family": "metallic compounds on III–V and II–VI semiconductors", "design": {"semiconductor": "In2AsP", "face": "(001)", "contact": "Nb5Si3"}, "name": "Nb₅Si₃ on In₂AsP(001)", "semiconductor": "In2AsP", "semiconductor_face": "(001)", "contact": "Nb5Si3", "contact_structure": "relaxed from COD 1528784", "contact_space_group": "I4/mcm", "spin": "none, so any magnetic order is left out", "terminating_element": null, "segregated_element": null, "method": "Periodic cells of alternating semiconductor and contact, each with two interfaces and its own orientation of the contact, which takes the strain. The learned potential PET-MAD chose each cell's endings and arrangement. Our DFT code then relaxed all but the semiconductor's middle in r²SCAN (PAW, 480 eV). A barrier joins r²SCAN's Fermi level to the bulk's HSE06 band edges through the electrostatic potential in that middle, with spin–orbit coupling in the valence edge. It and the interface energy are means of the cell's two interfaces. The interface energy is against the bulk semiconductor and the strained contact, whose strain energy is the learned potential's, at the chemical potentials given, which are in the middle of any range that is left free, and against the pure element for any added atoms. That with no reservoir has each cell at the potentials that favour it least, of those that the two crystals allow with the difference between the two mixed elements held as given. A relaxation has settled once its forces are under 0.12 eV/Å and the next step promises under 0.03 eV, or once they are under 0.35 eV/Å and two steps have gained under 0.03 eV.", "check_against_measurements": {"summary": "This method failed its comparison with measurements on such contacts. Against 47 published barriers of cleanly laid contacts on III–V crystals, nearly all pure metals and two on an antimony-covered face, it was 0.30 eV off (root mean square), and 0.19 eV too low on average. The difference between two contacts on one crystal was 0.22 eV off, which is worse than the 0.17 eV of predicting none, though the difference between two semiconductors under one metal did beat that. These compounds, the ordered alloys and interface energies are unchecked. So these values are this method's, and aren't known to be a real contact's.", "properties": {}}, "notes": ["with one cell, the barrier is that of the arrangement found, and another search could give a different one", "arsenic's chemical potential is against its layers as r²SCAN relaxed them, which lie much further apart than in grey arsenic", "every interface is clean and at 0 K; the search lets the outer 3 to 4 Å of each crystal mix, which for a reactive metal can take up most or all of the contact, as that may be only 11 Å thick", "the search is short and can miss the lowest arrangement, and the barriers have no image lowering or band bending", "the k-mesh is shifted to leave out the zone's centre, so states at a band's very edge aren't sampled; a negative barrier means that the Fermi level lies in the band, and its size is rough", "VASP supplied the band edges' small steps from the k-mesh to the true extrema, and the spin–orbit shift", "the two mixed elements' chemical potentials differ as the energies of formation of InAs and InP do, or as nearly as the contact allows", "In₂AsP is an ordered crystal, which stands for the alloy with equal parts"], "caution": "Some of these results are doubtful; see the notes after them.", "electron_barrier_eV": -0.11, "hole_barrier_eV": 0.86, "hse06_band_gap_eV": 0.75, "interface_energy_J_per_m2": 0.58, "interface_energy_with_no_reservoir_J_per_m2": 1.2, "values_are": "means over the cells", "cells_without_a_result": 0, "barrier_standard_error_eV": 0.25, "barrier_standard_error_is": "from the difference between a cell's two interfaces", "chemical_potentials_against_the_elements_eV": {"In": -0.37, "As": -0.39, "P": -0.37, "Nb": -0.59, "Si": -0.98}, "cells": [{"contact_face": "(001)", "contact_strains_percent": [2.0, 2.0], "area_angstrom2": 90.2, "formula": "As26In45Nb60P27Si32", "electron_barrier_eV": -0.11, "hole_barrier_eV": 0.86, "interface_energy_J_per_m2": 0.58, "rough_electron_barriers_at_the_semiconductors_upper_and_lower_faces_from_the_field_in_its_middle_eV": [-0.36, 0.14], "k_mesh": [4, 4, 1], "largest_force_eV_per_angstrom": 0.048, "relaxation_settled": true, "thickest_mixed_layer_angstrom": 0.0, "contact_atoms": 92, "contact_atoms_over_3.6_angstrom_from_the_semiconductors": 65, "structure_from_the_learned_potential": {"lattice_angstrom": [[-8.495, 4.248, 0.0], [-4.247, -8.496, 0.0], [0.565, -0.132, 45.592]], "species": ["Nb", "Nb", "Nb", "Si", "Si", "Si", "Si", "Nb", "Si", "Si", "Si", "Si", "Nb", "Nb", "Nb", "Nb", "Nb", "Nb", "Nb", "Nb", "P", "P", "P", "P", "P", "P", "In", "In", "In", "In", "In", "As", "As", "As", "As", "As", "In", "In", "In", "In", "In", "P", "P", "P", "P", "P", "In", "In", "In", "In", "In", "As", "As", "As", "As", "As", "In", "In", "In", "In", "In", "P", "P", "P", "P", "P", "In", "In", "In", "In", "In", "As", "As", "As", "As", "As", "In", "In", "In", "In", "In", "P", "P", "P", "P", "P", "In", "In", "In", "In", "In", "As", "As", "As", "As", "As", "In", "In", "In", "In", "In", "P", "P", "P", "P", "P", "In", "In", "In", "In", "In", "As", "As", "As", "P", "As", "As", "As", "Nb", "Nb", "Nb", "Nb", "Nb", "Nb", "Nb", "Nb", "Si", "Si", "Si", "Nb", "Nb", "Nb", "Si", "Si", "Si", "Si", "Si", "Nb", "Nb", "Nb", "Nb", "Nb", "Nb", "Nb", "Nb", "Nb", "Si", "Si", "Si", "Si", "Nb", "Nb", "Nb", "Nb", "Nb", "Nb", "Nb", "Nb", "Si", "Si", "Nb", "Nb", "Si", "Si", "Si", "Si", "Nb", "Nb", "Si", "Si", "Nb", "Nb", "Nb", "Nb", "Nb", "Nb", "Nb", "Nb", "Si", "Si", "Si", "Si", "Nb", "Nb", "Nb", "Nb", "Nb", "Nb", "Nb", "Nb"], "cartesian_positions_angstrom": [[-6.822, 0.154, -16.815], [-2.566, -1.969, -16.793], [-4.709, -6.206, -16.775], [-5.217, -1.948, -16.76], [-4.707, 1.762, -16.755], [-8.944, -1.467, -16.752], [-2.578, -4.614, -16.743], [-8.967, -4.103, -16.727], [-8.423, 2.252, -16.728], [-11.591, -4.1, -16.723], [-2.572, 0.682, -16.7], [-6.31, -4.067, -16.674], [-10.8, -2.312, -15.042], [-0.81, -0.182, -15.018], [-7.161, -5.824, -14.985], [-6.383, 2.54, -14.989], [-4.238, -3.666, -14.961], [-9.231, 0.46, -14.943], [-4.409, -0.316, -14.897], [-7.256, -2.266, -14.86], [-6.826, 0.195, -14.259], [-2.416, -1.964, -14.209], [-4.742, -6.19, -14.129], [-4.545, 1.907, -13.316], [-9.249, -1.744, -13.294], [-5.322, -2.146, -13.242], [-8.09, -4.116, -12.445], [-8.062, 3.953, -12.418], [-4.236, -4.225, -11.99], [-8.632, 0.353, -11.919], [-4.277, -0.108, -11.708], [-10.354, -4.228, -10.69], [-1.878, -0.045, -10.644], [-6.356, -4.319, -10.463], [-6.496, 0.027, -10.374], [-2.208, -4.184, -10.35], [-6.354, 2.239, -8.963], [-10.614, -2.193, -8.983], [-6.369, -6.475, -8.969], [-6.385, -2.176, -8.933], [-2.131, -2.014, -8.907], [-8.495, -6.372, -7.501], [-8.495, -2.124, -7.501], [-4.247, -6.372, -7.501], [-4.247, -2.124, -7.501], [-8.495, 2.124, -7.501], [-8.495, -4.248, -6.048], [-8.495, 0.0, -6.048], [-4.247, -4.248, -6.048], [-4.247, 0.0, -6.048], [0.0, 0.0, -6.048], [-10.618, -4.248, -4.501], [-10.618, 0.0, -4.501], [-6.371, -4.248, -4.501], [-6.371, 0.0, -4.501], [-2.124, 0.0, -4.501], [-6.371, 2.124, -2.952], [-10.618, -2.124, -2.952], [-6.371, -6.372, -2.952], [-6.371, -2.124, -2.952], [-2.124, -2.124, -2.952], [-8.495, -6.372, -1.5], [-8.495, -2.124, -1.5], [-4.247, -6.372, -1.5], [-4.247, -2.124, -1.5], [-8.495, 2.124, -1.5], [-8.495, -4.248, -0.047], [-8.495, 0.0, -0.047], [-4.247, -4.248, -0.047], [-4.247, 0.0, -0.047], [0.0, 0.0, -0.047], [-10.618, -4.248, 1.5], [-10.618, 0.0, 1.5], [-6.371, -4.248, 1.5], [-6.371, 0.0, 1.5], [-2.124, 0.0, 1.5], [-6.371, 2.124, 3.048], [-10.618, -2.124, 3.048], [-6.371, -6.372, 3.048], [-6.371, -2.124, 3.048], [-2.124, -2.124, 3.048], [-8.495, -6.372, 4.501], [-8.495, -2.124, 4.501], [-4.247, -6.372, 4.501], [-4.247, -2.124, 4.501], [-8.495, 2.124, 4.501], [-8.495, -4.248, 5.954], [-8.495, 0.0, 5.954], [-4.247, -4.248, 5.954], [-4.247, 0.0, 5.954], [0.0, 0.0, 5.954], [-10.618, -4.248, 7.501], [-10.618, 0.0, 7.501], [-6.371, -4.248, 7.501], [-6.371, 0.0, 7.501], [-2.124, 0.0, 7.501], [-6.402, 2.117, 9.038], [-10.595, -2.102, 9.048], [-6.461, -6.364, 9.048], [-6.325, -2.138, 9.04], [-2.07, -2.13, 8.971], [-4.128, -2.146, 10.423], [-4.292, -6.323, 10.466], [-8.528, 2.068, 10.542], [-8.433, -2.091, 10.545], [-4.342, 1.998, 10.574], [-8.904, -4.282, 11.798], [-0.28, 0.015, 11.819], [-4.082, -4.243, 11.959], [-4.311, -0.185, 12.11], [-8.348, 0.009, 12.118], [-2.174, 0.972, 13.436], [-10.481, -0.878, 13.484], [-11.051, -4.33, 13.521], [-5.03, -2.53, 13.654], [-6.343, 0.243, 14.241], [-1.856, -2.071, 14.336], [-8.145, -4.194, 14.349], [-3.796, -0.482, 15.174], [-3.648, -3.856, 15.295], [-0.324, -0.195, 15.293], [-8.802, 0.345, 15.333], [-10.145, -2.563, 15.358], [-5.862, 2.584, 15.393], [-6.617, -2.33, 15.425], [-6.571, -5.984, 15.428], [-7.871, 2.152, 17.027], [-4.134, 1.597, 17.044], [-5.692, -4.215, 17.067], [-2.008, -2.102, 17.066], [-4.139, -6.349, 17.084], [-6.263, 0.045, 17.08], [-10.529, -0.521, 17.112], [-2.004, 0.543, 17.104], [-8.391, -1.558, 17.115], [-4.638, -2.066, 17.104], [-11.052, -4.204, 17.121], [-8.366, -4.224, 17.131], [-8.725, 0.409, 18.817], [-6.611, -5.979, 18.822], [-6.618, -2.449, 18.833], [-0.257, -0.332, 18.826], [-3.789, -0.331, 18.824], [-10.157, -2.463, 18.848], [-5.896, 2.481, 18.816], [-3.77, -3.876, 18.831], [-8.382, -4.231, 20.027], [-2.013, -2.099, 20.028], [-6.263, 0.027, 20.024], [-4.144, -6.349, 20.03], [-8.025, -1.746, 21.219], [-1.658, 0.374, 21.218], [-4.496, 1.792, 21.218], [-2.37, -4.574, 21.219], [-5.906, -4.583, 21.219], [-8.031, 1.79, 21.219], [-10.862, -3.869, 21.222], [-4.489, -1.74, 21.221], [-6.288, -2.62, 22.969], [-8.413, 3.753, 22.969], [-8.385, -4.225, 22.97], [-2.015, -2.101, 22.971], [-6.235, 2.663, 22.969], [-4.113, -3.709, 22.969], [-9.992, -2.13, 22.97], [-3.621, -0.003, 22.97], [-6.262, 0.022, 22.974], [-4.138, -6.35, 22.968], [-6.78, -6.323, 22.971], [-8.904, 0.046, 22.97], [-10.861, -3.871, 24.721], [-4.487, -1.743, 24.715], [-4.491, 1.802, 24.719], [-2.373, -4.579, 24.718], [-5.909, -4.581, 24.726], [-8.032, 1.788, 24.716], [-8.029, -1.755, 24.722], [-1.656, 0.377, 24.722], [-6.259, 0.023, 25.903], [-4.141, -6.35, 25.916], [-8.383, -4.226, 25.916], [-2.013, -2.103, 25.909], [-5.904, 2.506, 27.103], [-3.785, -3.88, 27.114], [-6.623, -2.456, 27.123], [-0.252, -0.325, 27.112], [-3.774, -0.324, 27.104], [-10.163, -2.472, 27.105], [-8.735, 0.381, 27.101], [-6.598, -5.971, 27.133]]}, "structure_relaxed_in_r2scan": {"lattice_angstrom": [[-8.495, 4.248, 0.0], [-4.247, -8.496, 0.0], [0.528, -0.156, 45.558]], "species": ["Nb", "Nb", "Nb", "Si", "Si", "Si", "Si", "Nb", "Si", "Si", "Si", "Si", "Nb", "Nb", "Nb", "Nb", "Nb", "Nb", "Nb", "Nb", "P", "P", "P", "P", "P", "P", "In", "In", "In", "In", "In", "As", "As", "As", "As", "As", "In", "In", "In", "In", "In", "P", "P", "P", "P", "P", "In", "In", "In", "In", "In", "As", "As", "As", "As", "As", "In", "In", "In", "In", "In", "P", "P", "P", "P", "P", "In", "In", "In", "In", "In", "As", "As", "As", "As", "As", "In", "In", "In", "In", "In", "P", "P", "P", "P", "P", "In", "In", "In", "In", "In", "As", "As", "As", "As", "As", "In", "In", "In", "In", "In", "P", "P", "P", "P", "P", "In", "In", "In", "In", "In", "As", "As", "As", "P", "As", "As", "As", "Nb", "Nb", "Nb", "Nb", "Nb", "Nb", "Nb", "Nb", "Si", "Si", "Si", "Nb", "Nb", "Nb", "Si", "Si", "Si", "Si", "Si", "Nb", "Nb", "Nb", "Nb", "Nb", "Nb", "Nb", "Nb", "Nb", "Si", "Si", "Si", "Si", "Nb", "Nb", "Nb", "Nb", "Nb", "Nb", "Nb", "Nb", "Si", "Si", "Nb", "Nb", "Si", "Si", "Si", "Si", "Nb", "Nb", "Si", "Si", "Nb", "Nb", "Nb", "Nb", "Nb", "Nb", "Nb", "Nb", "Si", "Si", "Si", "Si", "Nb", "Nb", "Nb", "Nb", "Nb", "Nb", "Nb", "Nb"], "cartesian_positions_angstrom": [[-6.791, 0.175, -16.762], [-2.534, -1.941, -16.774], [-4.672, -6.178, -16.738], [-5.188, -1.924, -16.751], [-4.676, 1.781, -16.751], [-8.903, -1.45, -16.75], [-2.544, -4.57, -16.724], [-8.935, -4.088, -16.738], [-8.393, 2.269, -16.703], [-11.544, -4.074, -16.716], [-2.538, 0.7, -16.682], [-6.303, -4.054, -16.653], [-10.776, -2.279, -15.057], [-0.769, -0.141, -15.02], [-7.162, -5.804, -14.986], [-6.344, 2.566, -15.005], [-4.246, -3.632, -14.986], [-9.204, 0.48, -14.909], [-4.347, -0.3, -14.91], [-7.218, -2.239, -14.871], [-6.756, 0.232, -14.213], [-2.389, -1.941, -14.197], [-4.715, -6.17, -14.069], [-4.529, 1.92, -13.305], [-9.244, -1.712, -13.293], [-5.331, -2.199, -13.201], [-8.087, -4.087, -12.485], [-8.134, 3.92, -12.383], [-4.245, -4.295, -11.968], [-8.648, 0.441, -11.948], [-4.264, -0.155, -11.78], [-10.356, -4.243, -10.704], [-1.908, -0.052, -10.627], [-6.389, -4.317, -10.461], [-6.491, 0.024, -10.418], [-2.201, -4.223, -10.363], [-6.35, 2.222, -8.988], [-10.618, -2.227, -8.997], [-6.375, -6.48, -8.969], [-6.385, -2.155, -8.946], [-2.136, -2.039, -8.92], [-8.495, -6.372, -7.501], [-8.495, -2.124, -7.501], [-4.247, -6.372, -7.501], [-4.247, -2.124, -7.501], [-8.495, 2.124, -7.501], [-8.495, -4.248, -6.048], [-8.495, 0.0, -6.048], [-4.247, -4.248, -6.048], [-4.247, 0.0, -6.048], [0.0, 0.0, -6.048], [-10.618, -4.248, -4.501], [-10.618, 0.0, -4.501], [-6.371, -4.248, -4.501], [-6.371, 0.0, -4.501], [-2.124, 0.0, -4.501], [-6.371, 2.124, -2.952], [-10.618, -2.124, -2.952], [-6.371, -6.372, -2.952], [-6.371, -2.124, -2.952], [-2.124, -2.124, -2.952], [-8.495, -6.372, -1.5], [-8.495, -2.124, -1.5], [-4.247, -6.372, -1.5], [-4.247, -2.124, -1.5], [-8.495, 2.124, -1.5], [-8.495, -4.248, -0.047], [-8.495, 0.0, -0.047], [-4.247, -4.248, -0.047], [-4.247, 0.0, -0.047], [0.0, 0.0, -0.047], [-10.618, -4.248, 1.5], [-10.618, 0.0, 1.5], [-6.371, -4.248, 1.5], [-6.371, 0.0, 1.5], [-2.124, 0.0, 1.5], [-6.371, 2.124, 3.048], [-10.618, -2.124, 3.048], [-6.371, -6.372, 3.048], [-6.371, -2.124, 3.048], [-2.124, -2.124, 3.048], [-8.495, -6.372, 4.501], [-8.495, -2.124, 4.501], [-4.247, -6.372, 4.501], [-4.247, -2.124, 4.501], [-8.495, 2.124, 4.501], [-8.495, -4.248, 5.954], [-8.495, 0.0, 5.954], [-4.247, -4.248, 5.954], [-4.247, 0.0, 5.954], [0.0, 0.0, 5.954], [-10.618, -4.248, 7.501], [-10.618, 0.0, 7.501], [-6.371, -4.248, 7.501], [-6.371, 0.0, 7.501], [-2.124, 0.0, 7.501], [-6.382, 2.117, 9.06], [-10.572, -2.101, 9.077], [-6.446, -6.362, 9.07], [-6.333, -2.137, 9.068], [-2.061, -2.133, 8.986], [-4.126, -2.188, 10.425], [-4.276, -6.32, 10.479], [-8.518, 2.105, 10.541], [-8.429, -2.057, 10.591], [-4.32, 1.978, 10.592], [-8.889, -4.288, 11.808], [-0.296, 0.029, 11.843], [-4.059, -4.264, 12.017], [-4.24, -0.238, 12.12], [-8.373, 0.083, 12.174], [-2.165, 1.031, 13.431], [-10.472, -0.918, 13.498], [-11.044, -4.388, 13.522], [-5.057, -2.455, 13.628], [-6.341, 0.235, 14.219], [-1.874, -2.058, 14.239], [-8.156, -4.196, 14.357], [-3.811, -0.46, 15.196], [-3.697, -3.858, 15.269], [-0.319, -0.207, 15.285], [-8.799, 0.367, 15.332], [-10.151, -2.562, 15.377], [-5.89, 2.564, 15.415], [-6.599, -2.355, 15.431], [-6.576, -5.976, 15.434], [-7.886, 2.143, 17.026], [-4.149, 1.592, 17.04], [-5.696, -4.237, 17.06], [-2.021, -2.114, 17.011], [-4.153, -6.357, 17.107], [-6.27, 0.041, 17.079], [-10.554, -0.523, 17.086], [-2.007, 0.53, 17.087], [-8.384, -1.556, 17.101], [-4.643, -2.069, 17.102], [-11.064, -4.197, 17.119], [-8.371, -4.232, 17.142], [-8.745, 0.4, 18.817], [-6.626, -5.999, 18.839], [-6.612, -2.467, 18.841], [-0.267, -0.343, 18.819], [-3.793, -0.338, 18.823], [-10.152, -2.458, 18.848], [-5.918, 2.495, 18.827], [-3.776, -3.878, 18.819], [-8.388, -4.233, 20.029], [-2.024, -2.105, 20.022], [-6.272, 0.024, 20.015], [-4.146, -6.359, 20.031], [-8.039, -1.746, 21.211], [-1.668, 0.365, 21.217], [-4.496, 1.782, 21.205], [-2.375, -4.58, 21.217], [-5.915, -4.584, 21.212], [-8.044, 1.79, 21.21], [-10.866, -3.878, 21.216], [-4.497, -1.749, 21.212], [-6.297, -2.623, 22.959], [-8.426, 3.748, 22.96], [-8.392, -4.231, 22.956], [-2.02, -2.107, 22.951], [-6.24, 2.656, 22.953], [-4.114, -3.716, 22.96], [-9.997, -2.136, 22.96], [-3.63, -0.012, 22.959], [-6.27, 0.018, 22.956], [-4.142, -6.354, 22.954], [-6.782, -6.325, 22.958], [-8.907, 0.049, 22.958], [-10.878, -3.875, 24.7], [-4.493, -1.752, 24.704], [-4.503, 1.797, 24.697], [-2.375, -4.591, 24.712], [-5.912, -4.582, 24.709], [-8.045, 1.784, 24.703], [-8.033, -1.756, 24.7], [-1.669, 0.372, 24.708], [-6.263, 0.019, 25.884], [-4.151, -6.359, 25.897], [-8.396, -4.229, 25.888], [-2.02, -2.107, 25.9], [-5.921, 2.499, 27.077], [-3.809, -3.888, 27.083], [-6.626, -2.47, 27.093], [-0.244, -0.332, 27.094], [-3.784, -0.332, 27.083], [-10.179, -2.455, 27.073], [-8.739, 0.382, 27.083], [-6.606, -5.984, 27.1]]}}], "notes_on_the_results": {"notes": ["in cell 1 the two interfaces together are rich in the semiconductor's anions, as the search could choose among a face's endings and add atoms; a real contact with fewer to draw on could have another barrier", "at electron barriers under 0.10 eV the Fermi level is inside r²SCAN's own conduction band, whose electrons may hold the barrier up", "the search could add or remove atoms at the chemical potentials given, as if from a reservoir, and the interface energy includes what that gained; had the two crystals been their only source, with pure elements left over or the alloy's proportions shifted, the same cells would give 1.20 J/m², or less if those elements reacted in turn", "along (001) this ordered alloy is a stack of pure planes, and the search tried only three of each face's four endings, so which parent compound's layer meets the contact, and a surplus of up to a plane, may come from that limit or from only a slight preference"]}, "run_times": ["structure search with the learned potential PET-MAD (190 atoms): 658 s on 16 vCPUs (Intel Xeon).", "r²SCAN relaxation in our DFT code (190 atoms): 473 s on 16 vCPUs (Intel Xeon).", "r²SCAN single point in our DFT code (190 atoms): 866 s on 60 vCPUs (AMD EPYC)."]}